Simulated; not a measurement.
{"formula": "SrBiO2Br", "space_group": "Cmcm", "property": "point defect", "of": {"defect": "Br vacancy"}, "method": {"name": "DD-RSH-CAM supercell at one k-point, with the atoms held where r²SCAN left them after a search in PBEsol, and corrected for its size", "program": "VASP 6.6.1, with our DFT code for the band gap and the permittivities, and pydefect 0.10.1 for the correction", "known_error": "Seven anion vacancies' levels were 0.2 eV from measured ones on average."}, "notes": ["Charges from +1 to −3 were calculated, in a supercell of 60 atoms whose images lie 11.3 Å apart. There, at one mean-value k-point, away from Γ, VASP relaxed twelve defect structures with PBEsol, and then, with r²SCAN, the best at each charge that the defect held. A relaxation stops, often at its first step in the second functional, once it is predicted to gain under 4 meV more in the first or 8 meV in the second, and that gain is counted. One that runs out of steps may have up to 50 meV left. The size correction (after Kumagai and Oba) uses a static permittivity of 9.1 to 16.6 by axis.", "A charge more negative than −1 would be unusual for this defect, and isn't counted.", "In our tests on nine oxides of Zn, Cd or main-group metals, DD-RSH-CAM's gap was always wider than the measured one, by 0.7 eV on average. So this gap may be too wide, and levels may lie nearer one edge or both than is given.", "The remaining notes are on the crystal's structure and ground state.", "With spin–orbit coupling a gap in r²SCAN is usually too narrow, so it needn't be nearer the real one than the gap without."], "caution": "Some of these results are doubtful; see the notes after them.", "values": {"host_band_gap_eV": 5.27, "stable_charges": null, "transition_levels": [{"charges": "+1/0", "above_valence_band_eV": 4.05, "below_conduction_band_eV": 1.22}]}, "structure": {"cell": {"a": 5.8, "b": 12.925, "c": 5.674}, "sites": [["Sr", "4c", 0, 0.1029, 0.25], ["Bi", "4c", 0, 0.4217, 0.25], ["O", "8e", 0.268, 0, 0], ["Br", "4c", 0, 0.7555, 0.25]], "relaxed_in": "r²SCAN", "starting_structure": "a measured one from the Crystallography Open Database"}, "ground_state": {"method": "r²SCAN", "program": "our DFT code", "energy_above_hull_meV_per_atom": 0, "magnetic_order": "none"}, "notes_on_the_results": {"notes": ["VASP then ran DD-RSH-CAM on five of the defect's structures and on the perfect cell, with the atoms held. Those are the states that were stable in r²SCAN or might become so, and the hybrid hasn't tested any other charge. The valence-band top is the perfect cell's highest level, moved by r²SCAN's step from its k-point to the true top, and the gap of 5.3 eV is DD-RSH-CAM's by our DFT code. These values leave out spin–orbit coupling, which narrows the ground state's gap by 0.23 eV. DD-RSH-CAM's share of exact exchange falls from 100% at short range to 24% at long range, which is the inverse of the crystal's electronic permittivity, and is half way between at 0.4 Å.", "The study in r²SCAN has these doubts. At a charge of −3, but for the move of the conduction-band bottom to HSE06's, electrons are bound hardly more deeply than in the perfect crystal, if at all, and may lie on the host. So that charge isn't counted. Whether a charge more negative than −1 is stable isn't known, since that turns on an energy that this method can't give. The hybrid ran only on its structures, so a level beside a charge of −3 isn't settled here either.", "As the Fermi level rises through the gap, the defect's charge seems to go from +1 to 0, then −3. (+1/0) lies 4.05 eV above the valence-band top and 1.22 eV below the conduction-band bottom. (0/−3) isn't settled, and came out 4.54 eV above the valence-band top and 0.73 eV below the conduction-band bottom. It takes more than one electron at once (negative U), and there the charge −1 lies 0.11 eV higher and −2 lies 0.33 eV higher.", "Counting from the valence-band top, the study from r²SCAN's energies, in HSE06's gap of 4.3 eV, has (+1/0) at 3.20 eV; (0/−1) at 3.83 eV; (−1/−3) at 4.03 eV. That puts (+1/0) 1.05 eV, (0/−1) 0.43 eV and (−1/−3) 0.23 eV below HSE06's conduction-band bottom. Not all of that study's levels are settled.", "At a charge of +1, its 4 nearest Sr (at first 3.38 to 3.51 Å away) move about 0.1 Å outwards, its 4 nearest Bi (at first 3.61 to 3.65 Å away) move about 0.05 Å outwards, its 8 nearest O (at first 3.80 to 3.84 Å away) move about 0.05 Å inwards, and its 4 nearest Br (at first 4.06 Å away) move about 0.15 Å inwards. At a charge of 0, with one unpaired electron and 33% of the atoms' spin on four Bi, its 4 nearest Sr (at first 3.38 to 3.51 Å away) move about 0.05 Å outwards, its 4 nearest Bi (at first 3.61 to 3.65 Å away) move about 0.05 Å inwards, its 8 nearest O (at first 3.80 to 3.84 Å away) move by under 0.05 Å on average, and its 4 nearest Br (at first 4.06 Å away) move by under 0.05 Å on average. At a charge of −3, its 4 nearest Sr (at first 3.38 to 3.51 Å away) move by under 0.05 Å on average, its 4 nearest Bi (at first 3.61 to 3.65 Å away) move by up to 0.7 Å inwards, its 8 nearest O (at first 3.80 to 3.84 Å away) move about 0.05 Å inwards, and its 4 nearest Br (at first 4.06 Å away) move by under 0.05 Å on average.", "At a charge of −3 the defect has more electrons than its kind usually holds. The extra electrons may be trapped on the host's atoms beside it, and no run shows whether they would be lower if trapped far away.", "The remaining notes are on the crystal's structure and ground state.", "Without spin–orbit coupling, a wide gap in r²SCAN of an oxide of Bi is typically within about 10% of the measured edge of absorption."]}, "run_times": {"this_property": ["Our DFT code, r²SCAN DFPT permittivity and Born charges with their ground state (10 atoms, 48 k-points, further k-points of its own for the field's response): 11 s on 16 vCPUs (AMD EPYC).", "Our DFT code, RPA@r²SCAN dielectric matrix at one q-point with its ground state (10 atoms, 4 k-points, 887 empty bands, 150 eV screening cutoff): 32 s on 16 vCPUs (Intel Xeon).", "Our DFT code, DD-RSH-CAM single point (10 atoms, 36 k-points): 38 s on 16 vCPUs (Intel Xeon).", "Our DFT code, DD-RSH-CAM's screened stand-in single point with band energies (10 atoms, 36 k-points, bands at 2 k-points): 49 s on 16 vCPUs (Intel Xeon).", "Our DFT code, r²SCAN single point (10 atoms, 48 k-points): 7 s on 4 vCPUs (AMD EPYC).", "Our DFT code, HSE06 single point with band energies (10 atoms, 36 k-points, bands at 2 k-points): 43 s on 16 vCPUs (Intel Xeon).", "Our DFT code, r²SCAN single point with band energies (10 atoms, 90 k-points, bands at 4 k-points): 9 s on 4 vCPUs (Intel Xeon).", "Our DFT code, r²SCAN DFPT Γ-point phonons, permittivity and Born charges with their ground state (10 atoms, 48 k-points, further k-points of its own for the field's response): 22 s on 16 vCPUs (AMD EPYC).", "pydefect, finite-size charge corrections, 18 runs: 2 to 3 s each on 4 vCPUs, summing to 37 s.", "Its runs, timed or not, include those on the perfect crystal, and the semilocal search for the defect's structures."]}}